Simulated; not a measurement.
{"formula": "SrLaMgNbO6", "space_group": "I-4", "property": "large polarons", "method": {"name": "r²SCAN, by Fröhlich's model and Feynman's solution of it, from the band masses, the Born charges and the vibrations at Γ", "program": "dft", "known_error": "In our tests on six simple semiconductors and halides, the electrons' coupling lay within 20% of the value that follows from measurements in five (listed by Devreese, arXiv:cond-mat/0004497) and was half of it in CuCl (whose measured phonon we took from memory), and holes, edges of d or f bands and compounds of Pb, Bi or Po weren't tested."}, "notes": ["Masses are in electron masses, at the polar phonons' energy from each band edge, and α is the Fröhlich coupling. The model leaves out short-range forces, which can trap a carrier whatever its α.", "Here k is in the reciprocal vectors of the cell that is given.", "The remaining notes are on the crystal's structure and ground state.", "In a wide-gap oxide of Ti, V, Nb, Ta, Mo or W, the gap in r²SCAN is typically 0 to 15% below the measured edge of absorption, by our tests."], "caution": "Some of these results are doubtful; see the notes after them.", "structure": {"cell": {"a": 5.595, "c": 8.054}, "sites": [["Sr", "2a", 0, 0, 0], ["La", "2b", 0, 0, 0.5], ["Mg", "2c", 0, 0.5, 0.25], ["Nb", "2d", 0, 0.5, 0.75], ["O", "4f", 0, 0.5, 0.5041], ["O", "8g", 0.1883, 0.1996, 0.7405]], "relaxed_in": "r²SCAN", "starting_structure": "a calculated one from the Alexandria database"}, "values": {"electron_frohlich_coupling": null, "electron_polaron_binding_meV": null, "electron_polaron_mass_m_e": null, "hole_frohlich_coupling": null, "hole_polaron_binding_meV": null, "hole_polaron_mass_m_e": null, "mean_longitudinal_polar_phonon_meV": null}, "ground_state": {"method": "r²SCAN", "program": "dft", "energy_above_hull_meV_per_atom": 1, "magnetic_order": "none"}, "notes_on_the_results": {"notes": ["A vibration at Γ is imaginary, at 85i cm⁻¹, so the crystal would distort. That vibration's kinetic energy is 85% O and 12% La.", "ε∞ is 4.40. What follows is for the undistorted crystal, and leaves out any vibration that stays imaginary with the long wave's own field. By the others, 1/ε∞ − 1/ε₀, as a mean over directions, is 0.194. The longitudinal polar modes that screen most lie between 31 and 90 meV. Of all this, only ε∞ counts as a value.", "Electrons, at the zone-boundary point k = (0.5, 0.5, 0): the conductivity mass is 1.8, and α uses ⟨√m⟩² = 2.1. Summed over the polar modes, α is 4.15, and with a mean phonon of 66 meV the length √(ħ/2mω) is 5.2 Å. The polaron is bound by 293 meV, and its mass is 7.4. With the band's anisotropy, the coupling is taken to add to the polaron's mass as α = 5.12 would in a round band. By direction and band, the masses run from about 1.1 to 9.6 or more, so one mass stands for them only roughly. So heavy a carrier, with so short a length, may really be a small polaron, which this model doesn't describe. Another valley at the zone-boundary point k = (0, 0, 1), 0.11 eV further from the gap, is left out. None of these numbers for the electrons counts as a value, since the crystal would distort.", "Holes, at Γ: the conductivity mass is 2.0, and α uses ⟨√m⟩² = 2.0, over 2 bands. Summed over the polar modes, α is 4.05, and with a mean phonon of 67 meV the length √(ħ/2mω) is 5.3 Å. The polaron is bound by 287 meV, and its mass is 5.8. The bands' mixing, which is left out, would make the polaron heavier. By direction and band, the masses run from about 0.82 to 4.2 or more, so one mass stands for them only roughly. So heavy a carrier, with so short a length, may really be a small polaron, which this model doesn't describe. None of these numbers for the holes counts as a value, since the crystal would distort, and since in r²SCAN another valley at the zone-boundary point k = (0.5, 0.5, 0), or a flat stretch of the band, lies within 0.05 eV of their edge, and the model leaves that out."]}, "run_times": {"this_property": ["r²SCAN DFPT Γ-point phonons, permittivity and Born charges with their ground state (10 atoms, 4×4×4 k-mesh, further k-points of its own for the field's response): 21 s on 16 vCPUs (AMD EPYC).", "r²SCAN single point with band energies, 8 runs (10 atoms, 4×4×4 k-mesh): from 7 s (bands at 3 k-points) to 18 s (bands at 91 k-points) on 4 vCPUs (AMD EPYC), summing to 86 s.", "Together these used 11 vCPU-minutes."]}}